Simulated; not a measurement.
{"formula": "Ba3Sr6Ca2", "space_group": "C2/m", "property": "a calculation that gave no result", "of": {"calculation": "the analysis of the shells"}, "method": {"name": "the analysis of the shells, for the crystal as relaxed in r²SCAN", "program": "dft"}, "caution": "The crystal's structure or ground state is in some doubt; see the notes after the results.", "structure": {"cell": {"a": 21.4, "b": 4.087, "c": 14.283, "beta": 91.4}, "sites": [["Ba", "2a", 0, 0, 0], ["Ba", "4i", 0.3614, 0, 0.1801], ["Sr", "4i", 0.0397, 0, 0.2847], ["Sr", "4i", 0.3183, 0, 0.8875], ["Sr", "4i", 0.4054, 0, 0.4632], ["Ca", "4i", 0.2226, 0, 0.377]], "relaxed_in": "r²SCAN", "starting_structure": "a calculated one from the Alexandria database"}, "ground_state": {"method": "r²SCAN", "program": "dft", "energy_above_hull_meV_per_atom": 44, "magnetic_order": "antiferromagnetic"}, "notes_on_the_results": {"notes": ["The DFT code has no result, since this run didn't finish.", "The remaining notes are on the crystal's structure and ground state.", "Only some starts reach its moments, and DFT often gives such a metal moments that the real one lacks, so this one's may not be real.", "In its magnetic order, a distortion shifts atoms by up to 0.08 Å, which is averaged out in the structure that is given."]}, "run_times": {"this_calculation": ["r²SCAN single point with density of states, with its SCF unconverged, 2 runs (44 atoms, 243 k-points, 768-point k-mesh for the density of states, spin-polarised): 99 min to 2.1 h each on 32 vCPUs (Intel Xeon).", "r²SCAN single point with density of states, out of memory (44 atoms, 243 k-points, 768-point k-mesh for the density of states, spin-polarised): 7 s on 32 vCPUs (Intel Xeon).", "Together these used 121 vCPU-hours."]}}